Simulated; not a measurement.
{"formula": "HfZrIr2", "space_group": "Cmcm", "property": "electric field gradients and quadrupole couplings", "method": {"name": "r²SCAN", "program": "dft", "known_error": "These runs use's own PAW data, which differ from the ground state's."}, "notes": ["The gradients are for atoms at rest. Vzz is the tensor's principal value of largest size. A coupling is the size of eQVzz/h, for the isotope's tabulated quadrupole moment Q (Stone, IAEA, INDC(NDS)-0833, 2021). A site's number counts its element's sites in the structure's order.", "Spin–orbit coupling is left out, which can move the gradients at and beside Hf and Ir. In our tests it moved some heavy elements' by next to nothing, and Bi's in Bi₂Se₃ by over half."], "caution": "Some of these results are doubtful; see the notes after them.", "structure": {"cell": {"a": 3.389, "b": 19.729, "c": 4.328}, "sites": [["Hf", "4c", 0, 0.1957, 0.25], ["Zr", "4c", 0, 0.9384, 0.25], ["Ir", "4c", 0, 0.3316, 0.25], ["Ir", "4c", 0, 0.5568, 0.25]], "relaxed_in": "r²SCAN", "starting_structure": "a calculated one from the Open Quantum Materials Database"}, "values": {"sites": {"Hf": {"Vzz_1e21_V_per_m2": -5.25, "asymmetry": 0.3, "isotope": "177Hf", "quadrupole_coupling_size_MHz": 428, "highest_NQR_line_MHz": 90.9}, "Zr": {"Vzz_1e21_V_per_m2": 3.3, "asymmetry": 0.37, "isotope": "91Zr", "quadrupole_coupling_size_MHz": 14.0, "highest_NQR_line_MHz": 4.1}, "Ir1": {"Vzz_1e21_V_per_m2": 23.0, "asymmetry": 0.29, "Vzz_axis": "along a", "isotope": "191Ir", "quadrupole_coupling_size_MHz": 453, "highest_NQR_line_MHz": 230}, "Ir2": {"Vzz_1e21_V_per_m2": 17.6, "asymmetry": 0.88, "Vzz_axis": "along a", "isotope": "191Ir", "quadrupole_coupling_size_MHz": 348, "highest_NQR_line_MHz": 195}}}, "ground_state": {"method": "r²SCAN", "program": "dft", "energy_above_hull_meV_per_atom": 49, "magnetic_order": "none"}, "notes_on_the_results": {"notes": ["By Löwdin's projections in the DFT code, Ir1's d orbitals hold 8.02 electrons, and dxy + dx²−y² − (dxz + dyz)/2 − dz² is −0.04, with z along the axis of Vzz; Ir2's d orbitals hold 8.03 electrons, and dxy + dx²−y² − (dxz + dyz)/2 − dz² is −0.07, with z along the axis of Vzz. These counts move charge from anions to cations, so they compare only between sites with like neighbours, and to about 0.03 electron. A positive imbalance makes Vzz more positive, but uneven p orbitals, which aren't counted, often outweigh it.", "The gradient at Ir1 and Ir2 is less sure than the known error says.", "At Hf and Zr, a coarser mesh of k-points may change the gradient by up to a quarter, or by 0.04 × 10²¹ V/m² where it is small.", "Where the asymmetry is near 1, Vzz's sign and axis say little.", "The remaining notes are on the crystal's structure and ground state.", "The crystal lies 49 meV per atom above another structure of this formula, one from OQMD in space group Cmcm too but with its atoms arranged differently."]}, "run_times": {"this_property": ["r²SCAN single point with electric field gradients (8 atoms, 2,750 k-points): 2.4 min on 4 vCPUs (Intel Xeon).", "r²SCAN single point with electric field gradients on a coarser k-mesh as a check (8 atoms, 1,280 k-points): 80 s on 4 vCPUs (Intel Xeon).", "r²SCAN single point (8 atoms, 640 k-points): 59 s on 4 vCPUs (Intel Xeon).", "Together these used 19 vCPU-minutes."]}}